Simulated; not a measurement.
{"formula": "Sr4LaO(BO3)3", "space_group": "Cm", "property": "band gap", "method": {"name": "HSE06, without phonons or spin–orbit coupling, but for the values that name the coupling", "program": "dft"}, "structure": {"cell": {"a": 8.447, "b": 16.645, "c": 3.819, "beta": 101.97}, "sites": [["Sr", "4b", 0, 0.1126, 0], ["Sr", "4b", 0.117, 0.3171, 0.3282], ["La", "2a", 0.3605, 0, 0.6739], ["B", "2a", 0.7344, 0, 0.3733], ["B", "4b", 0.3092, 0.1928, 0.7549], ["O", "2a", 0.1956, 0, 0.0952], ["O", "2a", 0.5665, 0, 0.2866], ["O", "4b", 0.1587, 0.1699, 0.5666], ["O", "4b", 0.3182, 0.4281, 0.417], ["O", "4b", 0.3275, 0.264, 0.9432], ["O", "4b", 0.4427, 0.1442, 0.7507]], "relaxed_in": "r²SCAN", "starting_structure": "a calculated one from the Open Quantum Materials Database"}, "values": {"band_gap_eV": 5.72, "gap_type": "direct", "valence_top_at": "Γ", "conduction_bottom_at": "Γ", "least_direct_gap_eV": 5.72, "band_gap_with_spin_orbit_eV": 5.72}, "ground_state": {"method": "r²SCAN", "program": "dft", "energy_above_hull_meV_per_atom": 9, "band_gap_eV": 4.62, "magnetic_order": "none"}, "notes_on_the_results": {"notes": ["Spin–orbit coupling doesn't change the gap in r²SCAN on this structure, and so is taken not to change HSE06's."], "on_the_method": {"known_error": "In our tests on crystals other than halides to which it gave 4 to 6 eV, HSE06 missed 14 measured band gaps by 0.4 eV on average, nearly always too narrow, and 28 edges of absorption by as much, either way."}}, "run_times": {"this_property": ["HSE06 single point with band energies (18 atoms, 20 k-points, bands at 4 k-points): 21 s on 16 vCPUs (AMD EPYC).", "r²SCAN+SOC single point with band energies (18 atoms, 45 k-points, with a search for the band edges over many further k-points): 48 s on 16 vCPUs (AMD EPYC).", "Together these used 18 vCPU-minutes.", "Of these, the runs added for a study of the band edges with spin–orbit coupling (methods run: r²SCAN+SOC) used 13 vCPU-minutes.", "A calculation may also rest on runs that weren't added for it."]}}